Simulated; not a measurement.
{"step": "CH3NH2* → CH2NH2* + H*", "face": "IrAl(110)", "about": "Part of a network of reactions for the thermal atomic layer deposition of IrAl on itself. The slab was cut from the crystal at rev-vdW-DF2's lattice (a = 3.006 Å), and is 6.5 Å thick, with its lowest 50% of atoms held and Al and Ir outermost. In rev-vdW-DF2 it had the lowest surface energy, by only 1 to 3%, of 8 endings of 5 low-index faces that aren't polar, each in its smallest cell, at chemical potentials midway between those of the film's equilibria with its two neighbouring solids. In rev-vdW-DF2's tests of this slab with Cl, CO and an adatom, a finer k-mesh than the energies' moved an energy of adsorption by up to 0.04 eV (2.2%), a wider cell (where the site was the same) by 0.02 eV (1.0%), and more held layers by 0.08 eV (4.1%), where the percentages are of those energies' mean size.", "method": "Plane-wave PAW DFT in our DFT code. rev-vdW-DF2 made the structures and vibrations, from starts that learned potentials proposed, and r²SCAN+rVV10, optB88-vdW and RPBE are single points on those structures. optB88-vdW is close kin to rev-vdW-DF2, so their agreement shows little, and RPBE has no dispersion, so it binds large fragments too weakly. A star marks what is adsorbed. Each fragment is alone in its cell on a clean face, where a film that grows is crowded and rough. Energies are electronic, with no zero-point energy unless they say so. The slab is Al32Ir32, with its lowest 32 atoms held, in a cell of 1.02 nm² by 25 Å, with a dipole correction. Its k-mesh is 2×2 shifted for structures and 3×3 for energies, which are extrapolated from a Gaussian smearing of 0.2 eV. Each energy had a search for lower electronic states. rev-vdW-DF2's also tested for a magnet, and the other methods have spin only where it found one. Wavenumbers are with the slab held still, so by the reduced mass the stretch of a bond to one of its atoms is too low, by up to about half where that atom is much the lighter. Reactants and products are each at their lowest found, and apart, from runs that aren't among those timed here. Free molecules and solids were relaxed in rev-vdW-DF2 too, in cells and meshes of their own, and each method has one cutoff for them and the slab. Atoms count as bonded within 1.22 times the sum of their covalent radii plus 0.1 Å, and hollows of different stacking aren't told apart.", "search": "The learned potential PET-MAD began 18 scans and 40 guesses with the bonds half made, and refined the lowest, which it also tried at 24 other places. Another learned potential climbed from 32 copies of the lowest tops. DFT tried 3 of the lowest paths, and a lower one may exist. Moves between sites and conformers are taken to be faster than the step. One calculator jumped between all these structures, which is the likely cause of any warning on its trajectory's energy.", "known_errors": ["Against 15 barriers of small molecules on Ru, Rh, Ir and NiAl, derived from measurements (three are those of functionals that match molecular beams, one of them RPBE), the mean absolute error was 0.41 eV (46% of the mean size) in rev-vdW-DF2, 0.50 (55%) in r²SCAN+rVV10, 0.35 (39%) in optB88-vdW and 0.16 (18%) in RPBE. On average rev-vdW-DF2 put the 7 from the gas 0.56 eV (77%) too low, the 5 splittings on the surface 0.29 eV (31%) too low and the 3 recombinations 0.28 eV (22%) too high. In rev-vdW-DF2, 29 differences between them of over 0.2 eV (0.87 on average) were 58% off, and 86% had the right sign. So rev-vdW-DF2 missed our pass mark (0.2 eV and 25%, with differences under 50% off and 85% right in sign). RPBE met it. Trends between faces are barely tested. No measured case had a halogen, a precursor or a large ligand, or was on Mo or a silicide.", "A random 162 steps were searched again on PET-MAD alone, about three times as hard and from another seed. In rev-vdW-DF2 its top was over 0.1 eV lower (about 14% of a typical barrier) in 24, and that much higher in 11. Only 10 of the lower ones were converged saddles that lead to the products, and those were at most 0.5 eV lower.", "As a test of the program alone, VASP made r²SCAN+rVV10 single points on the same structures for 1099 steps of smaller fragments without spin. Its barriers differed from our DFT code's by a mean 0.004 eV (0.6% of their mean size), and by at most 0.03."], "outcome": "The top is a saddle that was converged on DFT's forces, with a negative curvature along its mode. DFT relaxations from its two sides gave the structures before and after it. Those could stop at 0.05 eV/Å, so either may be a shelf and no true minimum.", "top_above_the_reactants_eV": {"rev-vdW-DF2": 0.87, "r²SCAN+rVV10": 0.87, "optB88-vdW": 0.94, "RPBE": 1.02, "range": "0.15 eV, 16% of their mean size (0.07 eV without RPBE)"}, "top_above_the_free_molecule_eV": {"rev-vdW-DF2": -0.27, "r²SCAN+rVV10": -0.45, "optB88-vdW": -0.17, "RPBE": 0.51, "range": "0.96 eV, 274% of their mean size (0.28 eV without RPBE)", "signs": "differ, but only by RPBE's"}, "reaction_energy_eV": {"rev-vdW-DF2": -0.17, "r²SCAN+rVV10": -0.19, "optB88-vdW": -0.14, "RPBE": -0.01, "range": "0.18 eV, 141% of their mean size (0.05 eV without RPBE)", "signs": "too near zero to tell"}, "rates": {"about": "By transition-state theory, at kT/h over the highest in free energy of the top and the two sides, with no tunnelling, diffusion or count of equivalent paths. Where two fragments meet, a constant is per site, and is to be multiplied by both coverages. The adsorbate's atoms vibrate harmonically on a rigid slab, with imaginary modes and those under 50 cm⁻¹ raised to that, which understates the entropy of what is loosely bound.", "°C": [200, 300, 400], "forward": {"rev-vdW-DF2_zero_point_change_to_the_top_eV": -0.16, "rev-vdW-DF2_prefactor_over_the_top_at_300_°C_per_s": "1.4e+12", "log10_rate_constant_per_s": {"rev-vdW-DF2": [4.6, 5.9, 6.9], "r²SCAN+rVV10": [4.6, 5.9, 6.9], "optB88-vdW": [3.9, 5.4, 6.4], "RPBE": [3.0, 4.6, 5.8], "range": [1.6, 1.3, 1.1], "range_without_RPBE": [0.7, 0.5, 0.5]}}, "backward": {"rev-vdW-DF2_zero_point_change_to_the_top_eV": -0.01, "rev-vdW-DF2_prefactor_over_the_top_at_300_°C_per_s": "2.5e+12", "log10_rate_constant_per_s": {"rev-vdW-DF2": [1.3, 3.3, 4.6], "r²SCAN+rVV10": [1.2, 3.1, 4.5], "optB88-vdW": [0.9, 2.9, 4.4], "RPBE": [1.5, 3.4, 4.7], "range": [0.6, 0.5, 0.3], "range_without_RPBE": [0.4, 0.4, 0.2]}}, "from_the_gas": {"about": "Of an ideal gas that is trapped at every collision, and then either leaves or takes this step, on 15 sites a nm².", "collisions_per_site_and_s_at_10_Pa": [14000.0, 13000.0, 12000.0], "log10_chance_per_collision": {"rev-vdW-DF2": [-1.2, -1.7, -2.1], "r²SCAN+rVV10": [-0.1, -0.4, -0.8], "optB88-vdW": [-2.2, -2.6, -2.8], "RPBE": [-9.5, -8.6, -7.9], "range": [9.4, 8.2, 7.1], "range_without_RPBE": [2.1, 2.2, 2.0]}}}, "in_rev-vdW-DF2": {"apart": {"CH3NH2*": "N to 1 Ir", "CH2NH2*": "C to 1 Ir; N to 1 Al", "H*": "H to 1 Ir"}, "along_the_path": {"before": {"eV_against_the_top_on_the_structures_mesh": -0.92, "parting_C1–H2_Å": 1.1, "bonded": "N to 1 Al"}, "top": {"eV_against_the_top_on_the_structures_mesh": 0.0, "parting_C1–H2_Å": 1.44, "bonded": "C to 1 Ir; H to 1 Ir; N to 1 Al"}, "after": {"eV_against_the_top_on_the_structures_mesh": -0.71, "parting_C1–H2_Å": 2.38, "bonded": "C to 1 Ir; H to 1 Ir; N to 1 Al"}}, "at_the_top": {"bonds_to_the_slab_Å": {"C1–Ir(s)": [2.36], "H2–Ir(s)": [1.65], "N5–Al(s)": [2.07]}, "own_bonds_Å": {"C1–H3": 1.1, "C1–H4": 1.09, "C1–N5": 1.48, "N5–H6": 1.03, "N5–H7": 1.03}, "bader_charge_e": -0.14, "bader_charges_e": {"C1": 0.17, "H2": 0.03, "H3": 0.04, "H4": 0.04, "N5": -1.16, "H6": 0.37, "H7": 0.38}, "work_function_eV": {"clean": 5.22, "with_it": 4.11}, "d_band_centre_of_the_bonded_atoms_when_clean_eV": -1.69, "largest_move_of_a_slab_atom_Å": 0.16, "wavenumbers_cm-1": "844i 120 161 186 331 377 503 578 808 957 1028 1049 1221 1264 1431 1538 2014 2923 3022 3263 3356", "structure_Å": "C1 0.00 0.00 2.13; H2 -0.93 0.86 1.45; H3 -0.53 0.39 3.02; H4 -0.07 -1.09 2.20; N5 1.42 0.43 2.11; H6 1.98 -0.07 2.81; H7 1.48 1.44 2.31; Ir(s) -0.70 0.33 -0.10; Al(s) 2.00 0.30 0.13"}}, "notes": ["No barrier was sought between the gas and its adsorbed state."], "run_times": ["a search for a fragment's poses with the learned potential PET-MAD (71 atoms): 71 s on 16 vCPUs (AMD EPYC).", "a search for a step's saddles with the learned potential PET-MAD (71 atoms): 789 s on 16 vCPUs (Intel Xeon).", "rev-vdW-DF2 search for a saddle and its ends in our DFT code, with the learned potential PET-MAD choosing the steps (71 atoms): 670 s on 16 vCPUs (AMD EPYC).", "rev-vdW-DF2 relaxation of a slab in our DFT code (64 atoms): 18 s on 16 vCPUs (AMD EPYC).", "rev-vdW-DF2 single point on a slab in our DFT code, with a search for lower electronic states, 3 runs (64 to 71 atoms): 13 to 631 s each on 16 vCPUs (AMD EPYC, Intel Xeon).", "r²SCAN+rVV10 single point on a slab in our DFT code, with a search for lower electronic states, 2 runs (64 to 71 atoms): 79 to 266 s each on 16 vCPUs (AMD EPYC, Intel Xeon).", "optB88-vdW single point on a slab in our DFT code, with a search for lower electronic states, 2 runs (64 to 71 atoms): 30 to 35 s each on 16 vCPUs (AMD EPYC).", "RPBE single point on a slab in our DFT code, with a search for lower electronic states, 2 runs (64 to 71 atoms): 19 to 25 s each on 16 vCPUs (AMD EPYC).", "searches for saddles and their ends with a learned potential, and not DFT (71 atoms): 18 s on one shared H100.", "rev-vdW-DF2 force constants of an adsorbate by finite differences in our DFT code, 2 runs (71 atoms): 335 to 761 s each on 16 vCPUs (AMD EPYC, Intel Xeon)."]}